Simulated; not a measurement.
{"formula": "Cs3La2TbS6", "space_group": "C2/m", "property": "effective masses", "method": {"name": "r²SCAN+rVV10 without spin–orbit coupling or phonons, as the bare bands' conductivity masses, averaged over each edge's carriers at 300 K", "program": "Our DFT code and BoltzTraP2 26.3.1", "known_error": "We have no test with 4f electrons in the core, and in our tests against HSE06 with spin–orbit coupling, r²SCAN's mean masses were 8% off for the electrons of 12 semiconductors and 13% off for the holes of nine, which were mostly too light."}, "notes": ["A carrier's mass is the harmonic mean over directions.", "The distance to the next band is the least at one k-point, among the states within 0.1 eV of the edge.", "Real 4f levels, which are left out, can lie within the gap, and then take the place of a band edge.", "Coordinates of k are in the reciprocal axes of the conventional cell.", "The remaining notes are on the crystal's structure and ground state.", "Tb is calculated as trivalent, with its 4f electrons held in the core, so their moment and levels are left out. Its PAW file is pslibrary's, regenerated with an added f projector that was set by agreement with VASP.", "The gap in r²SCAN+rVV10 is usually too narrow, but the 4f levels that are left out, above all Pr's and Tb's, can really lie inside a wide gap, and make the real one narrower still."], "structure": {"cell": {"a": 7.328, "b": 12.692, "c": 8.395, "beta": 106.93}, "sites": [["Cs", "2a", 0, 0, 0], ["Cs", "4g", 0, 0.3318, 0], ["La", "4h", 0, 0.1665, 0.5], ["Tb", "2d", 0, 0.5, 0.5], ["S", "4i", 0.2411, 0, 0.6879], ["S", "8j", 0.2231, 0.3392, 0.6869]], "relaxed_in": "r²SCAN+rVV10", "starting_structure": "a calculated one from the Alexandria database"}, "values": {"electron_mass_mₑ": 0.55, "electron_masses_by_direction_mₑ": {"along b": 0.53, "at 8° from a": 0.54, "at 8° from the normal to the ab plane": 0.6}, "electron_density_of_states_mass_mₑ": 1.3, "effective_density_of_conduction_states_at_300_K_per_cm3": 3.5e+19, "conduction_bottom_at": "zone-boundary point k = (0, 1, 0)", "distance_to_the_next_conduction_band_eV": 0.43, "hole_mass_mₑ": 1.5, "hole_masses_by_direction_mₑ": {"along a": 1.2, "along b": 1.2, "normal to the ab plane": 3.2}, "hole_density_of_states_mass_mₑ": 3.0, "effective_density_of_valence_states_at_300_K_per_cm3": 1.3e+20, "valence_top_at": "Γ", "distance_to_the_next_valence_band_eV": 0.0}, "ground_state": {"method": "r²SCAN+rVV10", "program": "our DFT code", "energy_above_hull_meV_per_atom": 8, "magnetic_order_without_4f_moments": "none"}, "notes_on_the_results": {"notes": ["Two bands meet at the valence top, to within 5 meV."]}, "run_times": {"this_property": ["Our DFT code, r²SCAN+rVV10 single point with band energies, 6 runs (12 atoms, 24 k-points): from 15 s (bands at 55 k-points) to 50 s (bands at 294 k-points) on 16 vCPUs (Intel Xeon), summing to 2.7 min.", "BoltzTraP2, band interpolation and Boltzmann transport (12 atoms, 9 bands, 657 irreducible k-points): 56 s on 4 vCPUs (Intel Xeon).", "Together these used 47 vCPU-minutes."]}}